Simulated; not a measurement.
{"formula": "Ag2Zn2F7", "space_group": "P-1", "property": "band gap", "method": {"name": "HSE06, without phonons or spin–orbit coupling", "program": "dft", "known_error": "We have no test on such magnets, and in our tests on 44 magnetic insulators of 3d metals HSE06 missed the measured gap by 0.7 eV on average."}, "notes": ["The least direct gap is taken within one spin.", "HSE06's band edges were sought on its k-mesh, at points where the ground state's bands lie at or near their edges, and where its own levels pointed to a narrower gap. So a place that symmetry doesn't fix is usually taken from those bands, and is only rough.", "Coordinates of k are in the reciprocal axes of the conventional cell.", "The remaining notes are on the crystal's structure and ground state.", "r²SCAN can choose the wrong magnetic order, or give one to a crystal that really has none."], "caution": "The crystal's structure or ground state is in some doubt; see the notes after the results.", "values": {"band_gap_eV": 0.83, "gap_type": "indirect", "valence_top_at": "zone-boundary point k = (0, 0.5, 0)", "conduction_bottom_at": "zone-boundary point k = (0, 0.5, 0.5)", "least_direct_gap_eV": 0.9, "least_direct_gap_at": "near k = (0.11, −0.37, 0.15)", "sizes_of_the_largest_moments_within_atomic_spheres_μB": {"Ag": 0.32, "F": 0.13}}, "structure": {"cell": {"a": 5.279, "b": 5.367, "c": 5.688, "alpha": 80.65, "beta": 82.02, "gamma": 81.41}, "sites": [["Ag", "2i", 0.2729, 0.28, 0.5235], ["Zn", "2i", 0.2341, 0.6847, 0.9605], ["F", "1a", 0, 0, 0], ["F", "2i", 0.008, 0.5302, 0.7661], ["F", "2i", 0.437, 0.9112, 0.7183], ["F", "2i", 0.4782, 0.5898, 0.2005]], "relaxed_in": "r²SCAN", "starting_structure": "a calculated one from the Alexandria database"}, "ground_state": {"method": "r²SCAN", "program": "dft", "energy_above_hull_meV_per_atom": 82, "band_gap_eV": 0.27, "magnetic_order": "ferromagnetic", "kind_of_order_is_decided_in_this_method": false}, "notes_on_the_results": {"notes": ["Both edges belong to the minority spin.", "The remaining notes are on the crystal's structure and ground state.", "The crystal's relaxation began in space group C2/m with 11 atoms in the primitive cell, and didn't keep that symmetry.", "Another structure of this formula, one from Alexandria in space group Fd-3m, lies 71 meV per atom below the crystal.", "The magnetic order is undecided, since the lowest states are too close to rank with confidence.", "The gap depends on the order: in r²SCAN and on the same k-points, another state, with opposed spins and no net moment, has a gap that is 0.17 eV wider."]}, "run_times": {"this_property": ["HSE06 single point with band energies, 3 runs (11 atoms, 48 k-points, spin-polarised): from 35 s (bands at 8 k-points) to 56 s (bands at 14 k-points) on 16 vCPUs (Intel Xeon), summing to 2.1 min.", "PBEsol+U single point, 2 runs (11 atoms, 3×3×3 k-mesh, spin-polarised): 5 s each on 4 vCPUs (AMD EPYC).", "PBEsol+U search for the lowest filling of the orbitals (11 atoms, 3×3×3 k-mesh, spin-polarised, light settings): 22 s on 4 vCPUs (AMD EPYC).", "Together these used 36 vCPU-minutes."]}}